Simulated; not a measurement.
{"formula": "TiVMoO6", "space_group": "P4_2nm", "property": "magnetic ground state among collinear orders", "method": {"name": "r²SCAN+U (U = 1.4 eV on Ti, 1 eV on V and 2.7 eV on Mo)", "program": "dft", "known_error": "On oxides and halides with a U in our tests, it told rightly whether a magnet has a net moment or is an antiferromagnet in 158 of 184, missed measured ordered moments by 0.3 μB on average, and gave an order to 10 of 11 that really have none. Its competing phases and elements may have used one too. Put on one zero, their energies agreed within 0.13 meV per atom in nine of ten, but about one magnetic run in fifty ended in another state."}, "notes": ["The moments are spins alone, and a site's is that within a sphere whose radius is about 0.4 of its atom's shortest bond. That holds only a third to three quarters of a 4d or 5d ion's spin.", "A label such as O3 counts that element's sites, in the structure's order.", "The gap in r²SCAN+U may be too narrow, but a U on Mo or W can also open a gap in a crystal that is really a metal."], "caution": "Some of these results are doubtful; see the notes after them.", "structure": {"cell": {"a": 4.593, "c": 9.11}, "sites": [["Ti", "2a", 0, 0, 0], ["V", "2a", 0, 0, 0.3391], ["Mo", "2a", 0, 0, 0.6692], ["O", "4c", 0.1965, 0.1965, 0.8437], ["O", "4c", 0.2014, 0.2014, 0.5073], ["O", "4c", 0.2053, 0.2053, 0.1731]], "relaxed_in": "r²SCAN+U (U = 1.4 eV on Ti, 1 eV on V and 2.7 eV on Mo)", "starting_structure": "a calculated one from the Alexandria database"}, "values": {"magnetic_order": "antiferromagnetic", "kind_of_order_is_decided_in_this_method": true, "net_moment_μB_per_formula_unit": 0.0, "site_moments_μB": {"V": [1.45, -1.45], "Mo": [0.61, -0.61], "O3": [0.05, -0.05]}, "list_of_orders": [{"order": "parallel spins", "energy_meV_per_magnetic_atom": 0}, {"order": "the ground state's order (spins opposed in all of the Mo–V pairs at 3.05 Å, none at 3.58 Å and none of the V–V pairs at 4.58 Å)", "energy_meV_per_magnetic_atom": 0.1}, {"order": "spins opposed in all of the Mo–V pairs at 3.05 Å, half at 3.58 Å and all of the V–V pairs at 4.58 Å", "energy_meV_per_magnetic_atom": 8.8}]}, "ground_state": {"method": "r²SCAN+U", "program": "dft", "energy_above_hull_meV_per_atom": 29}, "notes_on_the_results": {"notes": ["By their coarse meshes of k-points, the list's energies can be several meV off.", "Spins are opposed in all of the Mo–V pairs at 3.01 Å and in none at 3.60 Å. The spins form (001) layers 1.6 to 3.0 Å apart, two up and two down.", "This is the lowest state found from 16 collinear starts. The list's distances and energies, per V or Mo atom, are from rougher runs with fewer k-points, on the structure relaxed from parallel spins. With the two compared states relaxed and with the full k-points, this state lies 5.5 meV per V or Mo atom below parallel spins. The list leaves out further states, from +10.1 up.", "The electrons with a U may settle in several states, and this is the lowest that a search found in this cell."]}}